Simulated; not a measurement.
{"defect": "interstitial O", "place": "5.1 Å into the amorphous InGaZn₄O₇ from interface 2, amorphous InGaZn₄O₇ over amorphous HfO₂", "stack": "amorphous HfO₂ on amorphous InGaZn₄O₇", "series": ["interstitial O in a stack of amorphous HfO₂ on amorphous InGaZn₄O₇, by its depth at interface 2, amorphous InGaZn₄O₇ over amorphous HfO₂"], "model": "The clean cell has 263 atoms and is 11.0 × 11.0 Å in the plane. It repeats 14 Å of amorphous InGaZn₄O₇ and 12 Å of amorphous HfO₂, with no vacuum. The periodic stack has 14 Å of amorphous InGaZn₄O₇ and 12 Å of amorphous HfO₂, with two abrupt interfaces and no hydrogen. Both glasses were melted and quenched together, with walls to keep their cations from mixing, on the learned potential NEP89, and then annealed on the learned potential PET-MAD, while a restraint kept the layers from polarising along the normal. This one was chosen from 10 that r²SCAN relaxed, by their energies, gaps, built-in fields and odd coordinations. r²SCAN aged it by keeping whichever of 560 local disturbances lowered it, and relaxed its atoms and its period at a fixed area. It is one model of many possible local structures.", "method": "Plane-wave PAW DFT in our DFT code, with waves that fade out about a cutoff of 510 eV and end at 561, the one k-point (¼, ¼, ¼) and 0.01 eV of Gaussian smearing. The meta-GGA r²SCAN and the screened hybrid HSE06 each relaxed all the atoms, at a fixed lattice. The learned potential PET-MAD, which knows no charge, relaxed 130 starts near this site and proposed 32 forms. Rough neutral single points, and then the relaxed states' orbitals, suggested which charges could be stable with the Fermi level between about -0.2 and 2.7 eV on HSE06's scale below. No charge past ±4 was tried, nor past ±2 in a cell that differs from the clean one only by an O atom or an added H. r²SCAN relaxed the likeliest forms, and some that were built by rule, with the charge +1, 0, −1 or −2. In each charge that it held, it also relaxed any new form among the lowest two that another learned potential found from those forms and 32 or more distortions. That search had two rounds, whose starts and forms are counted together, repeats included. The second had more and other distortions, and handed up to twice as many forms to r²SCAN. HSE06 relaxed the lowest of them and further starts, with the charge +1, 0, −1 or −2. Each charge's lowest state was then solved again, in every functional, with a free spin and a search for lower electronic states. A charge counts only if it stays at the defect. Its periodic images are removed by this study's own solution of Komsa and Pasquarello's model, with a Gaussian charge and a fitted dipole between layers of calculated permittivity, lined up at the far atoms. As a check, HSE06 relaxed each state again in a cell of twice the area, without that search. A layer's band edges are calculated apart, in the same functional on a k-mesh, and lined up by the potential at its inner atoms. They are the bulk material's, and lack a thin layer's confinement, though a monolayer's are those of the lone sheet. A crystal's have r²SCAN's shift from spin–orbit coupling, which nothing else has, and a glass's lie in the tails of its bands. No energy has vibrations or temperature.", "known_errors": "Against 10 measured levels of dangling bonds at Si and SiC under SiO₂, HSE06 was 0.58 eV off on average (28% of the gap). That failed our check, as it did no better between like cases than predicting no change. On Si its +1/0 levels were on average 0.31 eV too low (28%), and its 0/−1 levels 0.13 eV too high (12%). On SiC those of a C adatom over a second-layer C, which may not be the measured centre, were 2.01 eV too high (62%). Against 46 measured levels of main-group defects in bulk crystals, placed in the middle of such stacks' channels, HSE06 gave a value for 43, and was 0.13 eV off on average (7% of the gap). That missed our marks, but beat predicting no change between like cases. Against 24 measured levels of transition metals placed likewise, HSE06 was 0.18 eV off on average (13% of the gap). That passed our check. Against 9 measured levels in insulators, which are less surely assigned, HSE06 gave a value for 7, and was 0.54 eV off on average (8% of the insulator's calculated gap), mostly too low. That missed our marks, but beat predicting no change between like cases. Against 36 measured valence offsets at insulators, HSE06 was 0.73 eV off on average (36% of their size), mostly too low. That missed our marks, but beat predicting no change between like cases. HSE06's isotropic hyperfine couplings were a median of 22% from 9 measured ones. That missed our marks, but beat predicting no change between like cases. A 4×4 k-mesh moved r²SCAN's formation energies of seven defects by up to 0.03 eV (about 1%) in a stack on Si that is 12 Å wide, and a Si vacancy's by 0.18 eV (about 5%) in one of 11 Å. The search for forms had one round unless the method says two, and it can miss a lower one, above all in a glass. After one round, a harder search put some charge over 0.1 eV lower in r²SCAN in 18 of 70 random defects, by 0.55 eV on average (19% of those formation energies) and up to 1.3. After two, a third round did so in 8 of 50 others, by 0.47 eV on average (23% of those formation energies) and up to 1.0. A state with fewer than two unpaired electrons had our DFT code's light search for lower electronic states, and its standard one lowered none of 180 such states. In 139 defects, VASP's r²SCAN levels on the same structures differed by 0.02 eV on average (0.8% of the first layer's HSE06 gap).", "notes": ["In HSE06's charge 0, −1 and −2 the added atom has pushed one of the stack's own over 2 Å away. The place given is the added atom's, and the trap may lie several Å from it.", "A level within about 1 eV of an edge of amorphous InGaZn₄O₇ may be that of a carrier which the glass traps by itself, beside the defect."], "conventions": "Edges, levels and orbitals count from each functional's own valence edge of amorphous InGaZn₄O₇, where that layer comes nearest to the defect. A formation energy has the Fermi level there, and exchanges atoms with O₂ molecules. Atoms keep their numbers in the clean stack. The near atoms' places count from the defect's centre, with z across the layers. Each is at its periodic image nearest that, so a bond may cross the cell's edge. An IAO charge is an atom's charge in our DFT code's intrinsic atomic orbitals. A distortion includes any shift of whole layers against each other, which so small a cell can exaggerate.", "band_edges_eV": {"HSE06": {"amorphous InGaZn₄O₇": {"valence": 0.0, "conduction": 2.47}, "amorphous HfO₂": {"valence": -0.03, "conduction": 5.52}}, "HISS": {"amorphous InGaZn₄O₇": {"valence": 0.0, "conduction": 3.4}, "amorphous HfO₂": {"valence": -0.05, "conduction": 6.31}}, "TASK": {"amorphous InGaZn₄O₇": {"valence": 0.0, "conduction": 2.25}, "amorphous HfO₂": {"valence": -0.2, "conduction": 5.11}}, "r²SCAN": {"amorphous InGaZn₄O₇": {"valence": 0.0, "conduction": 1.32}, "amorphous HfO₂": {"valence": -0.14, "conduction": 4.31}}}, "lowest held charges as the Fermi level rises through the gap of amorphous InGaZn₄O₇": {"HSE06": ["0", "−2"], "HISS": ["0", "−2"], "TASK": ["0", "−2"], "r²SCAN": ["0", "−2"]}, "charge_transition_levels": [{"charges": "0/−1", "eV": {"HSE06": 2.04, "HISS": 2.67, "TASK": 0.84, "r²SCAN": 0.85}, "against amorphous InGaZn₄O₇": {"in the gap": ["HSE06", "HISS", "TASK", "r²SCAN"]}, "in_HSE06": {"both_charges_can_be_the_lowest": false, "mass_weighted_distortion_angstrom_root_u": 5.3, "note": "The two charges differ in their bonds, so the distortion and any relaxation energy include that rebonding, which may have a barrier.", "from the edges of amorphous InGaZn₄O₇, eV": {"over_valence": 2.04, "under_conduction": 0.43}, "from the edges of amorphous HfO₂, eV": {"over_valence": 2.08, "under_conduction": 3.48}, "eV in a cell of twice the area": 2.05}}, {"charges": "0/−2", "eV": {"HSE06": 1.73, "HISS": 2.28, "TASK": 0.66, "r²SCAN": 0.73}, "against amorphous InGaZn₄O₇": {"in the gap": ["HSE06", "HISS", "TASK", "r²SCAN"]}, "in_HSE06": {"both_charges_can_be_the_lowest": true, "mass_weighted_distortion_angstrom_root_u": 12.8, "note": "The two charges differ in their bonds, so the distortion and any relaxation energy include that rebonding, which may have a barrier.", "from the edges of amorphous InGaZn₄O₇, eV": {"over_valence": 1.73, "under_conduction": 0.74}, "from the edges of amorphous HfO₂, eV": {"over_valence": 1.76, "under_conduction": 3.79}, "eV in a cell of twice the area": 1.73}}, {"charges": "−1/−2", "eV": {"HSE06": 1.42, "HISS": 1.89, "TASK": 0.48, "r²SCAN": 0.6}, "against amorphous InGaZn₄O₇": {"in the gap": ["HSE06", "HISS", "TASK", "r²SCAN"]}, "in_HSE06": {"both_charges_can_be_the_lowest": false, "mass_weighted_distortion_angstrom_root_u": 10.6, "note": "The two charges differ in their bonds, so the distortion and any relaxation energy include that rebonding, which may have a barrier.", "note_on_the_distortion": "Its largest move is Zn40's, about 5 Å from the defect, and may be a rearrangement of the stack's own. The atoms within 5 Å of the defect give 7.0 Å√u.", "from the edges of amorphous InGaZn₄O₇, eV": {"over_valence": 1.42, "under_conduction": 1.05}, "from the edges of amorphous HfO₂, eV": {"over_valence": 1.45, "under_conduction": 4.1}, "at the fixed atoms of charge −1": {"vertical_level_eV": 3.5, "relaxation_energy_eV": 2.08}, "eV in a cell of twice the area": 1.41}}], "U = E(q+1) + E(q−1) − 2E(q), in eV, by q": {"−1": {"HSE06": -0.62, "HISS": -0.78, "TASK": -0.35, "r²SCAN": -0.26}}, "charge_states": [{"charge": "0", "formation_energy_eV": {"HSE06": 0.85, "HISS": 0.82, "r²SCAN": 0.65}, "in_HSE06": {"net_spin_moment_mu_B": 0, "atoms": [{"atom": "O264", "bonds_angstrom": {"Ga8": 1.915, "Ga1": 1.934, "Zn23": 2.027, "Zn65": 2.175}, "bond_angles_degrees": [82.9, 95.7, 104.1, 111.4, 126.4, 129.3], "iao_charge": -0.98}, {"atom": "Ga1", "bonds_angstrom": {"O93": 1.792, "O204": 1.865, "O79": 1.878, "O264": 1.934}, "bond_angles_degrees": [96.9, 107.3, 107.3, 110.8, 116.0, 117.7], "iao_charge": 1.02, "iao_charge_in_the_clean_stack": 1.02}, {"atom": "O221", "bonds_angstrom": {"O107": 1.476, "In12": 2.118, "Ga8": 2.268}, "bond_angles_degrees": [99.9, 102.2, 142.6], "iao_charge": -0.5, "iao_charge_in_the_clean_stack": -0.97}, {"atom": "In12", "bonds_angstrom": {"O134": 1.989, "O221": 2.118, "O203": 2.147, "O189": 2.15, "O130": 2.261}, "iao_charge": 1.12, "iao_charge_in_the_clean_stack": 1.1}, {"atom": "O107", "bonds_angstrom": {"O221": 1.476, "Zn66": 2.067, "Zn23": 2.072, "Zn55": 2.095}, "bond_angles_degrees": [85.8, 89.4, 90.9, 120.0, 123.0, 145.7], "iao_charge": -0.77, "iao_charge_in_the_clean_stack": -1.23}, {"atom": "Zn23", "bonds_angstrom": {"O249": 2.006, "O189": 2.015, "O264": 2.027, "O107": 2.072, "O215": 2.219}, "iao_charge": 1.52, "iao_charge_in_the_clean_stack": 1.51}, {"atom": "Zn65", "bonds_angstrom": {"O74": 1.919, "O215": 1.951, "O222": 1.962, "O264": 2.175}, "bond_angles_degrees": [87.8, 96.4, 99.6, 107.2, 124.3, 145.5], "iao_charge": 1.48, "iao_charge_in_the_clean_stack": 1.48}], "new_bonds_angstrom": {"Ga1–O264": 1.93, "Ga8–O264": 1.92, "In12–O221": 2.12, "Zn23–O264": 2.03, "Zn65–O264": 2.17, "O107–O221": 1.48}, "broken_bonds_angstrom": {"Ga1–O221": 3.98, "In12–O107": 2.78, "Zn23–O221": 2.45, "Zn65–O221": 4.48}, "largest_move_of_a_host_atom_angstrom": {"within 5 Å": 2.9, "beyond": 0.14}, "included_correction_for_periodic_images_eV": 0.0, "near_atoms_angstrom": {"O264": [0.0, 0.0, 0.0], "Ga8": [0.06, 1.23, 1.47], "Ga1": [1.46, -1.26, 0.08], "Zn23": [-0.3, 1.41, -1.43], "Zn65": [-2.12, -0.37, -0.3], "O86": [-1.01, 0.08, 2.56], "O215": [-2.34, 1.55, -0.57], "O221": [1.12, 2.7, 0.1], "O106": [1.66, 0.87, 2.31], "O93": [2.73, -0.69, -1.05], "O204": [0.91, -2.95, -0.51], "O222": [-2.03, -2.12, -1.17], "O79": [2.0, -1.79, 1.8], "O189": [1.34, 1.63, -2.58], "O107": [-0.01, 3.3, -0.64], "Ga5": [-0.88, -3.33, -0.31], "O89": [-0.85, 2.77, 1.9], "O74": [-3.34, -0.88, 1.09], "O249": [-1.42, 1.27, -3.09], "In12": [2.64, 2.84, -1.37], "O203": [3.95, 1.74, -0.07], "Zn66": [-0.37, 4.56, 0.96], "Zn55": [0.22, 4.94, -1.92], "O130": [2.16, 5.04, -1.46], "O134": [4.2, 2.9, -2.6]}}, "change of HSE06's formation energy in a cell of twice the area, eV": -0.01, "higher_forms_without_the_electronic_search": {"r²SCAN": [{"eV_higher": 0.53, "net_spin_moment_mu_B": 0, "new_bonds_angstrom": {"Ga4–O264": 1.91, "Zn47–O264": 2.1, "Zn51–O93": 2.3, "O79–O264": 1.46}, "broken_bonds_angstrom": {"Ga4–O79": 2.83}}, {"eV_higher": 0.76, "net_spin_moment_mu_B": 0, "new_bonds_angstrom": {"Ga1–O198": 1.99, "Ga1–O264": 1.9, "Ga8–O264": 1.96, "In12–O221": 2.11, "Zn23–O264": 1.99, "Zn47–O79": 2.03, "Zn59–O79": 2.25, "Zn65–O264": 2.1, "O107–O221": 1.51}, "broken_bonds_angstrom": {"Ga1–O79": 3.63, "Ga1–O221": 4.05, "In12–O107": 2.77, "Zn23–O221": 2.46, "Zn65–O221": 4.46}}, {"eV_higher": 0.82, "net_spin_moment_mu_B": 0, "new_bonds_angstrom": {"Ga1–O264": 1.91, "Zn65–O264": 2.16, "O221–O264": 1.48}, "broken_bonds_angstrom": {"Ga1–O221": 2.56, "Zn65–O221": 2.85}}, {"eV_higher": 0.86, "net_spin_moment_mu_B": 0, "new_bonds_angstrom": {"Ga5–O264": 1.87, "Zn49–O264": 1.98, "O102–O264": 1.48}, "broken_bonds_angstrom": {"Ga5–O102": 2.52, "Zn49–O102": 2.85}}, {"eV_higher": 0.98, "net_spin_moment_mu_B": 0, "new_bonds_angstrom": {"Ga5–O264": 1.85, "In19–O264": 2.16, "O102–O264": 1.48}, "broken_bonds_angstrom": {"Ga5–O102": 2.36, "In19–O102": 3.14}}]}}, {"charge": "−1", "formation_energy_eV": {"HSE06": 2.89, "HISS": 3.49, "r²SCAN": 1.51}, "in_HSE06": {"net_spin_moment_mu_B": 1, "atoms": [{"atom": "O264", "bonds_angstrom": {"Ga1": 1.928, "Ga8": 1.928, "Zn23": 2.063, "Zn65": 2.162}, "bond_angles_degrees": [83.4, 91.2, 107.2, 109.4, 129.1, 129.2], "iao_charge": -0.98}, {"atom": "O107", "bonds_angstrom": {"Zn55": 1.945, "Zn23": 1.953, "Zn66": 1.968}, "bond_angles_degrees": [96.2, 129.5, 130.9], "iao_charge": -1.07, "iao_charge_in_the_clean_stack": -1.23}, {"atom": "O221", "bonds_angstrom": {"Ga8": 2.01, "In12": 2.074}, "bond_angles_degrees": [145.3], "iao_charge": -0.77, "iao_charge_in_the_clean_stack": -0.97}, {"atom": "Ga1", "bonds_angstrom": {"O93": 1.799, "O204": 1.864, "O79": 1.879, "O264": 1.928}, "bond_angles_degrees": [96.9, 106.4, 108.3, 111.0, 116.0, 117.2], "iao_charge": 1.02, "iao_charge_in_the_clean_stack": 1.02}, {"atom": "In12", "bonds_angstrom": {"O134": 2.016, "O221": 2.074, "O189": 2.163, "O203": 2.188, "O130": 2.256}, "iao_charge": 1.1, "iao_charge_in_the_clean_stack": 1.1}, {"atom": "Zn23", "bonds_angstrom": {"O107": 1.953, "O189": 2.037, "O249": 2.06, "O264": 2.063, "O215": 2.272}, "iao_charge": 1.52, "iao_charge_in_the_clean_stack": 1.51}, {"atom": "Zn65", "bonds_angstrom": {"O74": 1.922, "O215": 1.937, "O222": 1.951, "O264": 2.162}, "bond_angles_degrees": [91.6, 97.6, 100.2, 104.1, 122.4, 144.5], "iao_charge": 1.48, "iao_charge_in_the_clean_stack": 1.48}], "new_bonds_angstrom": {"Ga1–O264": 1.93, "Ga3–O67": 2.18, "Ga8–O264": 1.93, "In12–O221": 2.07, "Zn23–O264": 2.06, "Zn65–O264": 2.16}, "broken_bonds_angstrom": {"Ga1–O221": 3.88, "In12–O107": 2.95, "Zn23–O221": 2.55, "Zn65–O221": 4.51}, "largest_move_of_a_host_atom_angstrom": {"within 5 Å": 2.87, "beyond": 0.15}, "hirshfeld_spins": {"O107": 0.49, "O221": 0.46}, "hyperfine_couplings_MHz": [{"atom": "O107", "isotope": "O-17", "isotropic": -67.2, "principal_values": [-238.4, 17.9, 18.9]}, {"atom": "O221", "isotope": "O-17", "isotropic": -71.8, "principal_values": [-231.2, 7.5, 8.3]}, {"atom": "Zn55", "isotope": "Zn-67", "isotropic": -9.5, "principal_values": [-11.5, -11.1, -6.1]}, {"atom": "O106", "isotope": "O-17", "isotropic": -4.3, "principal_values": [-9.3, -1.9, -1.8]}], "localised_orbitals": [{"eV": 3.17, "spin": "down", "filling": 0.0, "share_on_the_near_atoms": 0.44, "largest_shares": {"O107": 0.42, "O221": 0.4}}], "included_correction_for_periodic_images_eV": 0.06, "near_atoms_angstrom": {"O264": [0.0, 0.0, -0.01], "Ga8": [0.18, 1.26, 1.44], "Ga1": [1.45, -1.28, 0.07], "Zn23": [-0.31, 1.52, -1.36], "Zn65": [-2.11, -0.35, -0.29], "O86": [-0.8, -0.03, 2.6], "O221": [1.24, 2.59, 0.36], "O215": [-2.44, 1.54, -0.57], "O93": [2.74, -0.73, -1.05], "O106": [1.72, 0.84, 2.39], "O204": [0.9, -2.95, -0.53], "O222": [-2.06, -2.1, -1.16], "O79": [1.97, -1.81, 1.8], "O189": [1.34, 1.61, -2.56], "O89": [-0.89, 2.69, 1.92], "Ga5": [-0.9, -3.31, -0.32], "O107": [-0.35, 3.42, -0.91], "O74": [-3.28, -0.82, 1.16], "O249": [-1.43, 1.27, -3.07], "In12": [2.53, 2.85, -1.24], "O203": [3.99, 1.71, -0.07], "Zn66": [-0.22, 4.34, 0.83], "Zn55": [0.14, 4.96, -1.99], "O134": [4.07, 2.98, -2.54], "O130": [2.1, 5.05, -1.46]}}, "change of HSE06's formation energy in a cell of twice the area, eV": 0.0, "higher_forms_without_the_electronic_search": {"r²SCAN": [{"eV_higher": 0.72, "net_spin_moment_mu_B": 1, "new_bonds_angstrom": {"Ga1–O264": 1.97, "Ga5–O264": 2.18, "Zn49–O264": 2.19, "Zn65–O264": 2.06}, "broken_bonds_angstrom": {"Zn65–O221": 2.93}}]}}, {"charge": "−2", "formation_energy_eV": {"HSE06": 4.31, "HISS": 5.38, "r²SCAN": 2.11}, "in_HSE06": {"net_spin_moment_mu_B": 0, "atoms": [{"atom": "O264", "bonds_angstrom": {"Ga8": 1.931, "Ga1": 1.941, "Zn23": 2.101, "Zn65": 2.143}, "bond_angles_degrees": [81.1, 94.1, 106.8, 109.9, 124.3, 134.6], "iao_charge": -0.98}, {"atom": "Ga1", "bonds_angstrom": {"O93": 1.8, "O204": 1.87, "O79": 1.884, "O264": 1.941}, "bond_angles_degrees": [95.3, 103.4, 106.0, 112.9, 118.7, 119.1], "iao_charge": 1.02, "iao_charge_in_the_clean_stack": 1.02}, {"atom": "O221", "bonds_angstrom": {"Ga8": 2.03, "Zn40": 2.046, "In12": 2.116, "Zn56": 2.153}, "bond_angles_degrees": [93.9, 101.0, 101.5, 108.5, 121.4, 123.4], "iao_charge": -1.07, "iao_charge_in_the_clean_stack": -0.97}, {"atom": "Zn23", "bonds_angstrom": {"O107": 1.917, "O249": 2.049, "O189": 2.068, "O264": 2.101, "O215": 2.155}, "iao_charge": 1.51, "iao_charge_in_the_clean_stack": 1.51}, {"atom": "Zn40", "bonds_angstrom": {"O246": 1.951, "O67": 1.991, "O221": 2.046, "O138": 2.087}, "bond_angles_degrees": [97.2, 99.0, 105.6, 105.8, 121.1, 123.3], "iao_charge": 1.47, "iao_charge_in_the_clean_stack": 1.48}, {"atom": "O124", "bonds_angstrom": {"Zn59": 1.899, "Zn47": 2.02, "In20": 2.042}, "bond_angles_degrees": [113.1, 117.2, 129.6], "iao_charge": -1.16, "iao_charge_in_the_clean_stack": -1.19}, {"atom": "Zn60", "bonds_angstrom": {"O208": 1.926, "O252": 1.943, "O222": 2.127, "O74": 2.246}, "bond_angles_degrees": [80.0, 99.9, 102.3, 107.3, 111.3, 138.1], "iao_charge": 1.48, "iao_charge_in_the_clean_stack": 1.48}, {"atom": "O223", "bonds_angstrom": {"Zn41": 1.935, "Zn58": 1.962, "In13": 2.1}, "bond_angles_degrees": [101.6, 106.7, 129.7], "iao_charge": -1.24, "iao_charge_in_the_clean_stack": -1.25}], "new_bonds_angstrom": {"Ga1–O264": 1.94, "Ga8–O264": 1.93, "In12–O221": 2.12, "Zn23–O264": 2.1, "Zn40–O221": 2.05, "Zn56–O221": 2.15, "Zn60–O74": 2.25, "Zn65–O264": 2.14}, "broken_bonds_angstrom": {"Ga1–O221": 3.96, "Zn23–O221": 3.32, "Zn40–O124": 3.27, "Zn60–O223": 2.5, "Zn65–O221": 4.89}, "largest_move_of_a_host_atom_angstrom": {"within 5 Å": 3.26, "beyond": 0.87}, "included_correction_for_periodic_images_eV": 0.21, "near_atoms_angstrom": {"O264": [0.1, 0.1, 0.02], "Ga1": [1.47, -1.27, 0.14], "Ga8": [0.3, 1.35, 1.48], "Zn65": [-1.99, -0.31, -0.17], "Zn23": [-0.39, 1.58, -1.38], "O86": [-1.02, 0.14, 2.49], "O215": [-2.39, 1.56, -0.59], "O93": [2.76, -0.79, -1.02], "O222": [-2.01, -2.05, -1.11], "O106": [1.7, 0.67, 2.48], "O204": [0.9, -2.93, -0.51], "O189": [1.33, 1.55, -2.54], "O221": [1.79, 2.6, 0.9], "O79": [1.97, -1.91, 1.84], "O89": [-0.83, 2.77, 1.83], "Ga5": [-0.89, -3.31, -0.32], "O107": [0.05, 3.39, -0.93], "O74": [-3.34, -0.93, 1.09], "O249": [-1.47, 1.29, -3.1], "In12": [2.33, 2.91, -1.12], "Zn56": [3.35, 1.27, 1.56], "Zn47": [0.8, -3.72, 2.49], "Zn60": [-3.98, -2.45, -0.43], "Zn41": [-2.15, -3.35, -2.89], "Zn40": [2.24, 4.28, 1.97], "O138": [1.34, 3.78, 3.78], "O67": [1.11, -5.27, 1.19], "O252": [-5.19, -1.37, -1.49], "O208": [-4.04, -4.07, 0.61], "O223": [-3.86, -4.06, -2.35], "O124": [2.03, -4.18, 4.03], "O246": [4.18, 4.2, 1.75], "Zn59": [3.36, -2.9, 4.48], "In13": [-3.29, 5.44, -0.99], "Zn58": [-4.96, -4.19, -3.97], "In20": [2.03, 5.2, 5.26]}}, "change of HSE06's formation energy in a cell of twice the area, eV": -0.02, "higher_forms_without_the_electronic_search": {"HSE06": [{"eV_higher": 0.1, "net_spin_moment_mu_B": 0, "new_bonds_angstrom": {"Ga1–O106": 2.06, "Ga1–O264": 2.06, "Ga8–O264": 1.93, "In12–O221": 2.17, "Zn23–O264": 2.03, "Zn40–O221": 2.04, "Zn47–O79": 2.1, "Zn56–O221": 2.08, "Zn60–O74": 2.27, "Zn65–O264": 2.05}, "broken_bonds_angstrom": {"Ga1–O221": 3.8, "Zn23–O221": 3.39, "Zn40–O124": 3.37, "Zn48–O106": 3.03, "Zn65–O221": 4.91}}], "r²SCAN": [{"eV_higher": 0.11, "net_spin_moment_mu_B": 0, "new_bonds_angstrom": {"Ga1–O106": 2.08, "Ga1–O264": 2.05, "Ga8–O264": 1.93, "In12–O221": 2.17, "Zn23–O264": 2.03, "Zn40–O221": 2.04, "Zn56–O221": 2.09, "Zn65–O264": 2.05}, "broken_bonds_angstrom": {"Ga1–O221": 3.81, "Ga3–O67": 2.65, "Zn23–O221": 3.4, "Zn40–O124": 3.35, "Zn48–O106": 3.02, "Zn65–O221": 4.91}}, {"eV_higher": 0.46, "net_spin_moment_mu_B": 0, "new_bonds_angstrom": {"Ga1–O264": 1.94, "Ga5–O264": 1.86, "In18–O222": 2.18, "Zn65–O264": 1.96, "Hf179–O198": 2.72}, "broken_bonds_angstrom": {"Ga3–O67": 3.05, "Ga5–O222": 3.26, "Zn65–O221": 3.15}}, {"eV_higher": 0.68, "net_spin_moment_mu_B": 0, "new_bonds_angstrom": {"Ga1–O264": 1.91, "Ga5–O264": 1.99, "Zn49–O264": 2.15, "Zn65–O264": 1.96}, "broken_bonds_angstrom": {"Zn60–O223": 2.59, "Zn65–O221": 3.22}}, {"eV_higher": 0.79, "net_spin_moment_mu_B": 0, "new_bonds_angstrom": {"Ga1–O264": 1.9, "Ga8–O264": 2.11, "In12–O221": 2.43, "Zn49–O264": 2.27, "Zn65–O264": 1.99, "Hf179–O198": 2.76}, "broken_bonds_angstrom": {"Zn65–O221": 3.47}}, {"eV_higher": 1.22, "net_spin_moment_mu_B": 0, "new_bonds_angstrom": {"Ga1–O264": 1.94, "Ga4–O264": 1.92, "Ga8–O264": 2.06, "Zn49–O264": 2.11, "Zn56–O79": 2.22, "Zn60–O74": 2.15}, "broken_bonds_angstrom": {"Ga3–O67": 2.86, "Ga4–O106": 2.79}}]}}], "charges_tried_and_not_held": {"HSE06": {"+1": "the charge or a change of bonds went elsewhere in the stack"}, "r²SCAN": {"+1": "a hole lay in the stack's own filled states, wholly or in part"}}, "agreement_of_the_functionals": {"formation_energies_of_one_sign": "3 of 3"}, "run_times": ["r²SCAN relaxation in our DFT code, 25 runs (263 to 264 atoms): 108 to 1,428 s each on 16 vCPUs (AMD EPYC, AMD EPYC 9755, Intel Xeon).", "search of the defect's forms with the learned potential PET-MAD, 2 runs (264 atoms): 505 to 773 s each on 16 vCPUs (Intel Xeon).", "r²SCAN single point with a search for lower states in our DFT code, 4 runs (263 to 264 atoms): 173 to 376 s each on 32 vCPUs (AMD EPYC).", "r²SCAN rough single points on the proposed forms in our DFT code, 8 runs (264 atoms): 187 to 501 s each on 16 vCPUs (AMD EPYC, Intel Xeon).", "relaxations with a learned potential, and not DFT, 6 runs (264 atoms): 8 to 15 s each on one shared H100.", "HSE06 relaxation in our DFT code, 2 runs (263 to 526 atoms): 42 to 44 s each on one H200.", "HSE06 single point with a search for lower states in our DFT code, 5 runs (263 to 264 atoms): 1,211 to 2,822 s each on 32 vCPUs (AMD EPYC, Intel Xeon).", "HSE06 relaxation in our DFT code, 7 runs (264 atoms): 269 to 4,914 s each on 32 vCPUs (AMD EPYC, AMD EPYC 9755).", "HISS single point with a search for lower states in our DFT code, 4 runs (263 to 264 atoms): 1,584 to 3,607 s each on 32 vCPUs (AMD EPYC, Intel Xeon).", "TASK single point with a search for lower states in our DFT code, 4 runs (263 to 264 atoms): 174 to 773 s each on 32 vCPUs (AMD EPYC, Intel Xeon).", "HSE06 relaxation in our DFT code, 3 runs (527 atoms): 75 to 190 s each on one H100."]}